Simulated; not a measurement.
{"property": "hyperfine couplings of a paramagnetic defect, as ESR and ENDOR would see them", "host": "wurtzite AlN", "formula": "AlN", "defect": "Sc on a site of Al next to a vacancy of N", "symbol": "Sc_Al–v_N", "charge": 2, "spin_S": "1/2", "method": "Every coupling is calculated by DFT, and not measured, in the plane-wave PAW program VASP 6.6.1 (a patched build), with the tensors as in Szász, Hornos, Marsman and Gali (Phys. Rev. B 88, 075202). Each is under its method's name: the screened hybrid HSE06; DD-PBE0, an unscreened hybrid with a share of 1/ε∞ = 0.236 of exact exchange (with ε∞ from r²SCAN in our DFT code); the meta-GGA r²SCAN; or the GGA PBEsol. With less exact exchange a trapped carrier tends to spread further. The cell has 160 sites, on r²SCAN's lattice from our DFT code, with the Γ point alone, a cutoff of 400 eV and the PAW files Al_GW, N and Sc_sv. The starting structure and the spin came from an earlier search over sites, shapes and spins, in r²SCAN and HSE06 in our DFT code. HSE06 relaxed it at that spin, aiming at forces under 0.05 eV/Å. Each method was then made self-consistent at that one structure and spin, from HSE06's orbitals. To show the one k-point's error, which is probably smaller in the hybrids, PBEsol was also run on a 2×2×2 Monkhorst–Pack mesh. The contact term includes VASP's perturbative term for the core's polarisation at N and Sc, which VASP finds with a GGA's potential in every method. It leaves out the frozen core's polarisation at Al. The calculation is scalar-relativistic, with no spin–orbit coupling, and so has no g shift and no orbital term. It has no vibrations either. Nuclear spins, moments and abundances are from EasySpin's table, after Stone (IAEA INDC(NDS)-0658 and 0650).", "lab_check": "For nuclei other than transition-metal guests' own, the method passed its check against 73 measured couplings of 45 centres: HSE06's median error in a coupling's size was 7%, with 65 within 30%. DD-PBE0's was 7%, r²SCAN's 10% and PBEsol's 19%. HSE06's median error in 16 measured quadrupole couplings' sizes was 8%, and 58 of 71 centres had the point group of their source's model. Signs weren't checked, and many of the measured values were read from abstracts or from others' tables. Another 8 measured centres have no finished calculation.", "known_error": "In tests in HSE06 on a few centres, the largest coupling of the atom with the most spin changed by up to 7% in a cell twice as large (5 centres, in SiC, AlN, Si₃N₄ and HfO₂), by up to 3% with a higher cutoff and finer grids (9 centres), and by under 1% when relaxed further (10). In the first two of those tests, weaker couplings changed by up to 11% and 6%. All of those were at the Γ point. For five more centres in smaller cells of InGaZnO₄, In₂O₃ and ZnO, three of them at a mean-value point, the higher cutoff and finer grids changed none by over 4%. In narrower gaps the spin reaches further, and the errors are larger: for Se⁺ in Si, in PBEsol, 512 sites on a mesh changed the nearest Si's coupling by about 20%, and a weaker one by over a factor of two. Each PAW file was tested on a few small radicals or free ions, against all-electron X2C in PySCF in the same functional, with the coupling's operator by our own code. Each isotope below has VASP's error in a for the worst test with s-like spin, and for the worst with pure p or d spin, whose a comes from polarisation alone, where there was such a test. Those errors are percentages of the all-electron HSE06 value, and a positive one lies on the side away from zero. With p or d spin, much of r²SCAN's and PBEsol's difference from HSE06 in a is this error in the core's treatment, so b and the atoms' spins compare the functionals more fairly. The field gradients weren't tested in that way. Quadrupole couplings of B, Zn, Ga, Ge and In may be somewhat off. Searching 61 defects again, with three times the random moves, found a lower state at 7 of their 183 stable charges (4%).", "definitions": "Couplings are for H = S·A·I, with the state's whole spin S, and include the sign of the isotope's magnetic moment. The isotropic part a is the contact term. The axial part b is half of the dipolar principal value of largest size, so an axial tensor has a + 2b along its axis and a − b across it. At g = 2, 28.0 MHz splits a line by 1 mT. Vzz is the electric field gradient's principal value of largest size, and η is |Vxx − Vyy|/|Vzz|. In the methods other than HSE06, b and Vzz are from the principal values whose axes lie nearest to HSE06's. An atom's spin is the net spin, in electrons, of all the space that is nearer to it than to any other atom, so a vacancy's is shared among its neighbours. The parts by angular momentum are those within its PAW sphere, which misses much of a diffuse orbital and can take in some of a neighbour's. Places are in Å from the defect's middle. They and the axes are in the Cartesian frame of the primitive cell below. A small v is a vacancy.", "notes": ["The quadrupole coupling of Al may be somewhat too small, through its PAW file."], "structure_in_HSE06": {"in_words": "One Sc lies on a 4-fold site of Al, with 3 N at 2.01 to 2.06 Å. A 4-fold site of N is empty, 1.76 Å from the Sc.", "atoms_as_element_x_y_z_spin": ["Sc 0.00 -0.85 0.23 0.24", "N -1.64 -1.89 -0.27 0.00", "N 1.64 -1.89 -0.27 0.00", "N 0.00 -0.92 2.29 0.00", "Al 1.73 1.88 0.43 0.21", "Al -1.73 1.89 0.43 0.21", "Al 0.00 0.88 -2.74 0.06"]}, "spin_on_all_atoms_by_element": {"HSE06": {"Al": 0.52, "N": 0.24, "Sc": 0.24}, "DD-PBE0": {"Al": 0.51, "N": 0.24, "Sc": 0.24}, "r²SCAN": {"Al": 0.5, "N": 0.26, "Sc": 0.24}, "PBEsol": {"Al": 0.51, "N": 0.26, "Sc": 0.24}, "PBEsol on the mesh": {"Al": 0.49, "N": 0.27, "Sc": 0.24}}, "isotopes": {"⁴⁵Sc": {"I": "7/2", "γ/2π_MHz/T": 10.359, "Q_barn": -0.22, "natural_abundance_percent": 100.0, "tests_on_radicals": {"with pure d spin": {"all_electron_a_in_HSE06_MHz": -230, "VASP's_error_percent": {"HSE06": 3, "r²SCAN": -24, "PBEsol": 4}}, "with s-like spin": {"all_electron_a_in_HSE06_MHz": 1569, "VASP's_error_percent": {"HSE06": -4, "r²SCAN": 1, "PBEsol": -4}}, "VASP's_error_in_b_in_HSE06_percent": 13}}, "²⁷Al": {"I": "5/2", "γ/2π_MHz/T": 11.103, "Q_barn": 0.1466, "natural_abundance_percent": 100.0, "tests_on_radicals": {"with s-like spin": {"all_electron_a_in_HSE06_MHz": 640, "VASP's_error_percent": {"HSE06": -1, "r²SCAN": -5, "PBEsol": 0}}, "with pure p spin": {"all_electron_a_in_HSE06_MHz": -118, "VASP's_error_percent": {"HSE06": 4, "r²SCAN": 11, "PBEsol": -4}}, "VASP's_error_in_b_in_HSE06_percent": 0}}, "¹⁴N": {"I": "1", "γ/2π_MHz/T": 3.078, "Q_barn": 0.02044, "natural_abundance_percent": 99.632, "tests_on_radicals": {"with s-like spin": {"all_electron_a_in_HSE06_MHz": 127, "VASP's_error_percent": {"HSE06": 2, "r²SCAN": 13, "PBEsol": 5}}, "with pure p spin": {"all_electron_a_in_HSE06_MHz": 26.2, "VASP's_error_percent": {"HSE06": 6, "r²SCAN": 67, "PBEsol": 22}}, "VASP's_error_in_b_in_HSE06_percent": 3}}}, "about_the_shells": "No symmetry was imposed on the runs. The approximate point group has those of the crystal's operations that keep the nearby atoms within 0.07 Å (0.2 Å in a flexible network, if its bonds match), and the main spins and their couplings within 15%, in HSE06 or on a mesh if one was run. Spins and tensors are averaged over it, since the supercell and its k-point often have less symmetry than the defect. Where they split like nuclei by more than that, the group found is too low. A shell is the nuclei of one element that lie about as far from the defect's middle and whose principal values match within about 5% of the largest, by symmetry or by chance. Its values are their mean, and its place, neighbours and axis are those of one of them. Only the defect's own atoms, those with the most spin and the most strongly coupled are given, and none that lies nearly as close to the defect's image in the next cell. The values are for one frozen structure, whose spin can be gathered on fewer atoms than ESR finds. A real centre that hops or tunnels between like distortions shows their average, and one on another of the host's sites may differ.", "approximate_point_group": "Cs", "shells": [{"nucleus": "⁴⁵Sc", "count": 1, "role": "the defect's own and the one with the most spin in HSE06", "place_Å": "0.00 -0.85 0.23", "neighbours": "3 N at 2.01 to 2.06 Å", "spin_on_each_atom": {"HSE06": 0.243, "DD-PBE0": 0.242, "r²SCAN": 0.239, "PBEsol": 0.236, "PBEsol on the mesh": 0.236}, "spin_in_its_sphere_in_HSE06": {"s": 0.016, "p": 0.025, "d": 0.072}, "isotropic_a_MHz": {"HSE06": 191, "DD-PBE0": 191, "r²SCAN": 209, "PBEsol": 176, "PBEsol on the mesh": 166}, "core's_part_of_a_in_HSE06_MHz": -11.3, "axial_b_MHz": {"HSE06": 24.9, "DD-PBE0": 25.0, "r²SCAN": 24.9, "PBEsol": 24.0, "PBEsol on the mesh": 23.9}, "principal_values_in_HSE06_MHz": [241, 167, 165], "axis_of_b_in_HSE06": "0.00 0.99 -0.15", "quadrupole_coupling_eQVzz/h_MHz": {"HSE06": -29.1, "DD-PBE0": -29.1, "r²SCAN": -29.2, "PBEsol": -29.1, "PBEsol on the mesh": -28.6}, "η_in_HSE06": 0.27}, {"nucleus": "²⁷Al", "count": 2, "place_Å": "-1.73 1.89 0.43", "from_the_nearest_atom_with_the_most_spin_Å": 3.25, "neighbours": "3 N at 1.82 to 1.84 Å", "spin_on_each_atom": {"HSE06": 0.211, "DD-PBE0": 0.21, "r²SCAN": 0.207, "PBEsol": 0.201, "PBEsol on the mesh": 0.198}, "spin_in_its_sphere_in_HSE06": {"s": 0.006, "p": 0.028, "d": 0.009}, "isotropic_a_MHz": {"HSE06": 44.7, "DD-PBE0": 44.1, "r²SCAN": 59.4, "PBEsol": 57.9, "PBEsol on the mesh": 52.4}, "axial_b_MHz": {"HSE06": 12.7, "DD-PBE0": 12.6, "r²SCAN": 12.7, "PBEsol": 12.4, "PBEsol on the mesh": 12.2}, "principal_values_in_HSE06_MHz": [70.0, 32.2, 31.8], "axis_of_b_in_HSE06": "0.81 -0.48 -0.34", "quadrupole_coupling_eQVzz/h_MHz": {"HSE06": 23.8, "DD-PBE0": 23.8, "r²SCAN": 22.4, "PBEsol": 22.6, "PBEsol on the mesh": 22.5}, "η_in_HSE06": 0.17}, {"nucleus": "²⁷Al", "count": 2, "caution": "Some of these results are doubtful; see the notes after them.", "place_Å": "-4.68 1.75 0.36", "from_the_nearest_atom_with_the_most_spin_Å": 5.36, "neighbours": "4 N at 1.88 to 1.93 Å", "spin_on_each_atom": {"HSE06": 0.004, "DD-PBE0": 0.004, "r²SCAN": 0.005, "PBEsol": 0.005, "PBEsol on the mesh": 0.004}, "spin_in_its_sphere_in_HSE06": {"s": 0.001, "p": 0.001}, "isotropic_a_MHz": {"HSE06": 12.2, "DD-PBE0": 12.3, "r²SCAN": 12.9, "PBEsol": 13.6, "PBEsol on the mesh": 7.27}, "axial_b_MHz": {"HSE06": 0.7, "DD-PBE0": 0.7, "r²SCAN": 0.75, "PBEsol": 0.72, "PBEsol on the mesh": 0.69}, "principal_values_in_HSE06_MHz": [13.6, 11.6, 11.4], "axis_of_b_in_HSE06": "-0.61 0.64 0.47", "quadrupole_coupling_eQVzz/h_MHz": {"HSE06": 3.72, "DD-PBE0": 3.73, "r²SCAN": 3.62, "PBEsol": 3.62, "PBEsol on the mesh": 3.6}, "η_in_HSE06": 0.71, "notes_on_the_results": {"caution": ["Between the one k-point and the mesh, PBEsol differs by over a third in this shell's largest hyperfine coupling, so every method is rough there."]}}, {"nucleus": "¹⁴N", "count": 2, "place_Å": "-1.55 1.75 2.26", "from_the_nearest_atom_with_the_most_spin_Å": 3.65, "neighbours": "4 Al at 1.84 to 1.92 Å", "spin_on_each_atom": {"HSE06": 0.039, "DD-PBE0": 0.039, "r²SCAN": 0.041, "PBEsol": 0.04, "PBEsol on the mesh": 0.039}, "spin_in_its_sphere_in_HSE06": {"s": 0.003, "p": 0.026}, "isotropic_a_MHz": {"HSE06": 7.01, "DD-PBE0": 6.95, "r²SCAN": 8.2, "PBEsol": 6.15, "PBEsol on the mesh": 5.24}, "core's_part_of_a_in_HSE06_MHz": -1.89, "axial_b_MHz": {"HSE06": 2.08, "DD-PBE0": 2.09, "r²SCAN": 2.25, "PBEsol": 2.01, "PBEsol on the mesh": 2.0}, "principal_values_in_HSE06_MHz": [11.2, 4.96, 4.88], "axis_of_b_in_HSE06": "-0.52 0.32 0.79", "quadrupole_coupling_eQVzz/h_MHz": {"HSE06": 0.48, "DD-PBE0": 0.48, "r²SCAN": 0.5, "PBEsol": 0.47, "PBEsol on the mesh": 0.44}, "η_in_HSE06": 0.27}, {"nucleus": "²⁷Al", "count": 1, "place_Å": "0.00 0.88 -2.74", "from_the_nearest_atom_with_the_most_spin_Å": 3.43, "neighbours": "3 N at 1.82 to 1.84 Å", "spin_on_each_atom": {"HSE06": 0.059, "DD-PBE0": 0.059, "r²SCAN": 0.053, "PBEsol": 0.059, "PBEsol on the mesh": 0.06}, "spin_in_its_sphere_in_HSE06": {"s": -0.001, "p": 0.002, "d": 0.003}, "isotropic_a_MHz": {"HSE06": -8.15, "DD-PBE0": -8.27, "r²SCAN": -6.48, "PBEsol": -3.51, "PBEsol on the mesh": -2.97}, "axial_b_MHz": {"HSE06": 1.85, "DD-PBE0": 1.84, "r²SCAN": 1.69, "PBEsol": 2.04, "PBEsol on the mesh": 2.11}, "principal_values_in_HSE06_MHz": [-10.0, -10.0, -4.45], "axis_of_b_in_HSE06": "0.00 -0.01 1.00", "quadrupole_coupling_eQVzz/h_MHz": {"HSE06": 25.8, "DD-PBE0": 25.8, "r²SCAN": 24.6, "PBEsol": 24.6, "PBEsol on the mesh": 24.6}, "η_in_HSE06": 0.11}, {"nucleus": "¹⁴N", "count": 2, "place_Å": "3.09 0.84 -0.24", "from_the_nearest_atom_with_the_most_spin_Å": 3.55, "neighbours": "4 Al at 1.84 to 1.93 Å", "spin_on_each_atom": {"HSE06": 0.022, "DD-PBE0": 0.022, "r²SCAN": 0.022, "PBEsol": 0.022, "PBEsol on the mesh": 0.025}, "spin_in_its_sphere_in_HSE06": {"s": 0.002, "p": 0.013}, "isotropic_a_MHz": {"HSE06": 5.41, "DD-PBE0": 5.39, "r²SCAN": 6.14, "PBEsol": 5.14, "PBEsol on the mesh": 3.9}, "core's_part_of_a_in_HSE06_MHz": -0.89, "axial_b_MHz": {"HSE06": 1.09, "DD-PBE0": 1.09, "r²SCAN": 1.19, "PBEsol": 1.03, "PBEsol on the mesh": 1.29}, "principal_values_in_HSE06_MHz": [7.58, 4.33, 4.31], "axis_of_b_in_HSE06": "0.98 0.18 -0.03", "quadrupole_coupling_eQVzz/h_MHz": {"HSE06": 0.62, "DD-PBE0": 0.62, "r²SCAN": 0.65, "PBEsol": 0.59, "PBEsol on the mesh": 0.56}, "η_in_HSE06": 0.52}, {"nucleus": "²⁷Al", "count": 2, "place_Å": "3.13 4.47 0.36", "from_the_nearest_atom_with_the_most_spin_Å": 6.17, "neighbours": "4 N at 1.86 to 1.91 Å", "spin_on_each_atom": {"HSE06": 0.003, "DD-PBE0": 0.003, "r²SCAN": 0.003, "PBEsol": 0.003, "PBEsol on the mesh": 0.003}, "spin_in_its_sphere_in_HSE06": {"s": 0.001, "p": 0.001, "d": 0.001}, "isotropic_a_MHz": {"HSE06": 5.73, "DD-PBE0": 5.82, "r²SCAN": 6.49, "PBEsol": 6.61, "PBEsol on the mesh": 4.85}, "axial_b_MHz": {"HSE06": 0.58, "DD-PBE0": 0.59, "r²SCAN": 0.65, "PBEsol": 0.59, "PBEsol on the mesh": 0.61}, "principal_values_in_HSE06_MHz": [6.9, 5.18, 5.12], "axis_of_b_in_HSE06": "0.84 0.41 0.36", "quadrupole_coupling_eQVzz/h_MHz": {"HSE06": -3.53, "DD-PBE0": -3.54, "r²SCAN": -3.44, "PBEsol": -3.41, "PBEsol on the mesh": -3.43}, "η_in_HSE06": 0.86}, {"nucleus": "¹⁴N", "count": 2, "place_Å": "-1.55 3.57 -0.24", "from_the_nearest_atom_with_the_most_spin_Å": 4.71, "neighbours": "4 Al at 1.82 to 1.91 Å", "spin_on_each_atom": {"HSE06": 0.024, "DD-PBE0": 0.025, "r²SCAN": 0.026, "PBEsol": 0.025, "PBEsol on the mesh": 0.025}, "spin_in_its_sphere_in_HSE06": {"s": 0.002, "p": 0.016}, "isotropic_a_MHz": {"HSE06": 3.89, "DD-PBE0": 3.84, "r²SCAN": 4.65, "PBEsol": 3.44, "PBEsol on the mesh": 2.71}, "core's_part_of_a_in_HSE06_MHz": -1.14, "axial_b_MHz": {"HSE06": 1.3, "DD-PBE0": 1.31, "r²SCAN": 1.44, "PBEsol": 1.28, "PBEsol on the mesh": 1.32}, "principal_values_in_HSE06_MHz": [6.49, 2.6, 2.57], "axis_of_b_in_HSE06": "-0.54 0.84 -0.03", "quadrupole_coupling_eQVzz/h_MHz": {"HSE06": 0.29, "DD-PBE0": 0.29, "r²SCAN": 0.31, "PBEsol": 0.28, "PBEsol on the mesh": 0.28}, "η_in_HSE06": 0.77}], "agreement_between_methods": {"about": "Each is against HSE06. The overlap is 1 − Σ|s − s′|/Σ(|s| + |s′|) over all atoms, and is 1 where their spins are the same. The counts and the mean are over the shells above that have a principal value of 5 MHz or more in HSE06, and the mean is of the changes' sizes, in the principal value whose axis lies nearest to that of HSE06's largest. DD-PBE0 has nearly HSE06's share of exact exchange in this host, so their agreement is little test.", "DD-PBE0": {"overlap_of_the_atoms'_spins": 1.0, "shells_with_the_same_sign_of_a": "8 of 8", "same_strongest_shell": true, "mean_change_in_the_largest_principal_value_percent": 1}, "r²SCAN": {"overlap_of_the_atoms'_spins": 0.98, "shells_with_the_same_sign_of_a": "8 of 8", "same_strongest_shell": true, "mean_change_in_the_largest_principal_value_percent": 14}, "PBEsol": {"overlap_of_the_atoms'_spins": 0.97, "shells_with_the_same_sign_of_a": "8 of 8", "same_strongest_shell": true, "mean_change_in_the_largest_principal_value_percent": 14}}, "host_crystal": {"space_group": "P6_3mc", "primitive_cell_Å": ["3.1071 0.0000 0.0000", "-1.5536 2.6908 0.0000", "0.0000 0.0000 4.9789"], "supercell_matrix": [[-4, 0, 0], [1, -2, 2], [2, 5, 0]], "nearest_image_Å": 12.4}, "run_times": ["a rough start in PBEsol or PBEsol+U, an HSE06 relaxation, and the couplings in HSE06 and then in the three other methods, and in PBEsol on a mesh, in VASP (159 atoms): 3,700 s on 16 vCPUs (AMD EPYC)."]}